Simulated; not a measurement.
{"formula": "CaMg2Zn3", "space_group": "P6_3/mmc", "property": "relaxed structure and formation energy", "method": {"name": "r²SCAN", "program": "dft", "known_error": "On alloys and other crystals with few anions or none in our tests, it missed measured formation enthalpies by 0.05 eV per atom and volumes by 1.5% on average. Its competing phases and elements may have used any of our builds. Put on one zero, their energies agreed within 0.13 meV per atom in nine of ten, but about one magnetic run in fifty ended in another state."}, "notes": ["A learned potential took the relaxation's first steps, and DFT finished it. No distortion of lower symmetry was looked for, except any that an order of spins or orbitals brings, so the crystal may be unstable against one.", "The hull is built from a list of measured and predicted phases of these elements, in the same method. Most of those were relaxed by a learned potential and then loosely by DFT, which in a few left the potential's cell as it was.", "The states at the Fermi level are averaged over about 0.1 eV.", "A label such as Zn1 counts that element's sites, in the structure's order.", "The formation energy is relative to fcc Ca, hcp Mg and hcp Zn.", "Our list of phases has no other structure of this formula, so none was compared."], "structure": {"cell": {"a": 4.662, "c": 12.734}, "sites": [["Ca", "2b", 0, 0, 0.25], ["Mg", "4f", "1/3", "2/3", 0.0745], ["Zn", "2a", 0, 0, 0], ["Zn", "4f", "1/3", "2/3", 0.6442]], "relaxed_in": "r²SCAN", "before_relaxation": {"source": "a calculated one from the Alexandria database", "space_group": "P6_3/mmc", "cell": {"a": 4.718, "c": 12.754}, "sites": [["Ca", "2b", 0, 0, 0.25], ["Mg", "4f", "1/3", "2/3", 0.0772], ["Zn", "2a", 0, 0, 0], ["Zn", "4f", "1/3", "2/3", 0.644]]}}, "values": {"formation_energy_eV_per_atom": -0.148, "energy_above_hull_meV_per_atom": 64, "cohesive_energy_eV_per_atom": 1.8, "band_gap_eV": 0.0, "states_at_fermi_level_per_eV_per_atom": 0.38, "unenhanced_sommerfeld_coefficient_mJ_per_K2_per_mol_of_atoms": 0.89, "density_g_per_cm3": 3.95, "volume_Å3_per_atom": 19.97, "magnetic_order": "none", "dimensions_of_bonding": 3, "is_polar": false, "nearest_neighbours_Å": {"Zn–Zn": 2.7, "Mg–Zn": 2.79, "Ca–Zn": 3.01}, "neighbours": {"Ca": "8 Zn (6 at 3.01 and 2 at 3.18 Å) and 6 Mg at 3.50 Å", "Mg": "7 Zn (1 at 2.79, 3 at 2.83 and 3 at 2.85 Å), 3 Mg at 3.29 Å and 3 Ca at 3.50 Å", "Zn1": "6 Mg at 2.85 Å, 2 Ca at 3.18 Å and 6 Zn at 3.26 Å", "Zn2": "4 Zn (1 at 2.70 and 3 at 3.26 Å), 4 Mg (1 at 2.79 and 3 at 2.83 Å) and 3 Ca at 3.01 Å"}, "lowest_mixture_of_other_formulas": [{"formula": "CaMgZn5", "space_group": "Pnma", "share_of_atoms": 0.583, "formation_energy_eV_per_atom": -0.263, "structure_is_from": "Alexandria"}, {"formula": "CaMg2Zn", "space_group": "Cmcm", "share_of_atoms": 0.333, "formation_energy_eV_per_atom": -0.175, "structure_is_from": "OQMD"}, {"formula": "Mg", "share_of_atoms": 0.083}], "energy_above_that_mixture_meV_per_atom": 64}, "notes_on_the_results": {"notes": ["No lower state came from starting with parallel spins."]}, "run_times": {"relaxation_and_ground_state": ["The learned potential PET-MAD, first guess at the structure, which DFT may not use (12 atoms): 14 s on 4 vCPUs (AMD EPYC).", "r²SCAN single point, 5 runs (12 atoms): from 9 s (192 k-points, light settings) to 18 s (484 k-points) on 4 vCPUs (AMD EPYC), summing to 69 s.", "r²SCAN relaxation (12 atoms, 192 k-points, 5 steps): 10 s on 16 vCPUs (AMD EPYC).", "r²SCAN single point with band energies (12 atoms, 243 k-points, bands at 104 k-points): 9 s on 16 vCPUs (AMD EPYC).", "Together these used 11 vCPU-minutes."]}}